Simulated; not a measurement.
{"material": "amorphous SiO₂/largely crystalline HfO₂ with an oxide layer of 75% W and 25% Sr", "family": "dipole layers between amorphous silica and largely crystalline hafnia", "design": {"dopant": "W", "codopant": "Sr", "share": 25}, "added_cations_1e14_per_cm2": {"Sr": 1.81, "W": 5.44}, "method": "Learned potentials made this structure. NEP89 quenched the two films, and PET-MAD relaxed them, and then, with every mass set to 25 u, melted the middle of the stack at 5000 K, held it at 3200 K for 4.5 ps, cooled it to 1400 K in 9 ps and then to 100 K, and relaxed it. r²SCAN at 500 eV (PAW, Γ point, dipole correction) then relaxed it for up to 12 steps, towards 0.12 eV/Å. Atoms tagged 0 stayed where the potentials put them, and those tagged 2 moved as one body. The undoped stacks' and crystalline oxides' values were calculated beforehand in the DFT code, with the same PAW files. A threshold shift is the vacuum step of a blank, which is the same stack with a layer of HfO₂, less this stack's.", "check_against_measurements": "This method missed its check: for six elements, differences between mean shifts were 0.32 V off, where 0.25 was allowed and predicting no change gives 0.44. That supports a large change's direction, and not its size. The other quantities are unchecked. Measured with Sr alone, in other stacks: the most negative of five caps of unknown dose (Kirsch et al., Applied Physics Letters, 2008), whose shifts were 0.25 to 0.6 V in size (Sivasubramani et al., VLSI Symposium 2007). No measured shift was compared for W.", "limits": "There is no silicon channel, gate metal or fixed charge, and the layer was put at the interface by hand. The potentials have no explicit long-range electrostatics. PET-MAD's energies favour large dipoles more than r²SCAN's do, so it probably exaggerates differences between layers. The slab's free faces can set its gap. The melt's height is fixed by an assumed volume for each oxide, which the added thickness mostly repeats.", "note": "This is one small glass. Its step scatters from glass to glass by 0.6 to 1.2 V, depending on the layer, so only the mean of many is a prediction. A state's shares are as the DFT code divides it among the atoms, and another division would give other shares.", "zero_of_the_shifts": "The blank only adds HfO₂ to HfO₂, which should shift nothing, yet its vacuum step lies 0.26 ± 0.05 V from that of the stack with no layer, for an unknown cause. So the zero of these shifts is unsure by about that much, and those from the blank were mostly more negative than the measured ones.", "threshold_shift_of_all_cells_V": {"mean": -0.501, "standard_error": 0.077, "cells": 128, "mean_from_the_stack_with_no_layer": -0.236}, "r2SCAN": {"vacuum_step_hafnia_less_silica_eV": -0.238, "slab_gap_eV": 2.721, "highest_filled_state_shares": {"O": 0.95, "Si": 0.0, "Hf": 0.05, "Sr": 0.0, "W": 0.0}, "lowest_empty_state_shares": {"O": 0.39, "Si": 0.0, "Hf": 0.03, "Sr": 0.0, "W": 0.57}, "threshold_shift_V": -1.402, "largest_force_left_eV_per_angstrom": 0.11, "dopants": {"Sr": {"effective_coordination_number": 5.44, "oxygen_bond_angstrom": 2.556, "share_of_its_oxygens_on_Si": 0.6, "share_of_its_oxygens_on_Hf": 0.3}, "W": {"effective_coordination_number": 4.23, "oxygen_bond_angstrom": 1.817, "share_of_its_oxygens_on_Si": 0.12, "share_of_its_oxygens_on_Hf": 0.56}}, "Si_O_Si_bridges": 45, "oxygens_on_one_Si": 6, "O_O_bonds": 0}, "HSE06_on_that_structure": {"vacuum_step_hafnia_less_silica_eV": -0.26, "slab_gap_eV": 3.735}, "structure_from_the_learned_potentials": {"cell_angstrom": [10.5, 10.5, 30.0], "elements": "O O Si O Si O Si O O O O Si O Si O O Si O O O O O O Si O O O O Si O O O Si Si Si O O Si O O Si O Si O O Si Si O O Si O Si Si O Si Si O O O O O O O O O O O Si O O Si Si O O Hf Hf O O O Hf Hf O O O O Hf Hf O Hf O Hf Hf O O O O O O O Hf Hf O O O O O O O O O Hf Hf O O O Hf Hf O O Hf O Hf O O O O Hf O Hf Hf O Hf Hf O O O O O Hf O Hf O O O O O Sr O O O O O W W O W O O W O W O Sr O O O W O O O O O", "tags": "0000110011101101010100000011000010000101101100111010111101000110010010101112212211121221222121112122111121111221121212222122211122211222121212211111111111111111111111111111", "positions_angstrom": [[2.664, 7.051, 7.368], [5.564, 3.476, 7.84], [6.219, 0.589, 6.87], [2.446, 10.055, 8.78], [4.409, 4.045, 11.654], [8.031, 10.013, 10.241], [6.163, 3.412, 6.339], [1.375, 8.033, 5.335], [9.501, 0.345, 12.461], [6.709, 6.72, 10.031], [10.306, 7.796, 12.144], [8.824, 4.387, 7.157], [5.101, 5.523, 11.754], [5.767, 1.452, 12.059], [7.292, 1.156, 7.982], [0.879, 5.641, 10.801], [5.41, 6.345, 5.846], [4.067, 7.047, 9.751], [6.736, 7.254, 5.536], [0.195, 10.281, 10.052], [0.376, 8.959, 7.587], [8.032, 5.595, 7.837], [9.531, 3.603, 8.398], [0.558, 3.048, 8.42], [3.46, 4.846, 8.418], [6.916, 9.828, 6.135], [5.137, 2.883, 12.537], [6.181, 1.404, 10.473], [0.179, 8.973, 5.989], [4.008, 6.889, 5.152], [3.392, 2.081, 8.44], [5.607, 4.732, 5.522], [1.302, 4.15, 11.22], [7.649, 8.38, 6.327], [3.836, 6.4, 8.295], [9.908, 4.815, 6.017], [5.872, 1.86, 5.873], [9.394, 0.294, 10.816], [5.21, 6.528, 7.444], [1.205, 7.946, 9.829], [9.695, 4.113, 13.442], [7.77, 8.082, 7.938], [5.263, 6.854, 10.82], [9.23, 6.922, 9.91], [9.162, 8.438, 5.69], [3.307, 0.58, 7.817], [7.942, 6.812, 8.924], [8.718, 5.254, 13.012], [0.354, 3.644, 12.407], [0.934, 4.253, 5.911], [2.812, 4.14, 11.828], [4.21, 3.451, 8.703], [7.478, 0.984, 9.606], [7.048, 1.107, 12.973], [1.034, 9.323, 9.027], [8.543, 1.185, 13.571], [0.987, 2.714, 5.29], [4.715, 3.51, 10.191], [1.383, 4.032, 7.441], [1.86, 5.415, 5.278], [4.829, 0.07, 7.566], [1.163, 3.151, 9.922], [8.842, 1.725, 10.198], [2.594, 0.757, 6.362], [7.766, 3.491, 6.358], [0.038, 4.545, 14.874], [0.278, 0.039, 5.482], [2.464, 6.873, 5.748], [5.363, 8.15, 11.797], [0.528, 1.597, 7.671], [0.175, 7.097, 10.756], [1.073, 1.298, 6.141], [6.693, 4.938, 19.285], [10.391, 10.177, 16.948], [5.604, 6.704, 19.087], [2.434, 8.595, 24.428], [0.964, 8.598, 23.034], [3.513, 2.151, 15.906], [8.934, 8.606, 22.827], [2.436, 1.593, 24.427], [8.78, 8.714, 20.751], [10.096, 10.356, 21.151], [4.602, 8.657, 19.087], [1.288, 10.346, 24.848], [2.925, 2.245, 18.85], [2.435, 5.091, 24.425], [10.352, 3.344, 23.312], [10.232, 3.109, 21.06], [7.689, 5.097, 24.412], [3.733, 6.844, 24.797], [5.098, 6.846, 23.322], [3.681, 1.541, 20.765], [3.732, 10.344, 24.803], [1.399, 5.038, 19.614], [4.086, 5.453, 19.069], [10.301, 1.444, 18.983], [8.935, 1.596, 22.83], [8.97, 2.704, 13.789], [0.967, 5.094, 23.029], [5.096, 10.345, 23.324], [3.204, 5.189, 20.771], [2.465, 8.013, 15.77], [4.77, 10.208, 21.232], [7.021, 8.128, 19.92], [3.68, 8.599, 22.842], [8.209, 5.129, 16.003], [9.995, 8.627, 19.118], [4.898, 3.442, 20.997], [2.352, 10.463, 20.354], [6.21, 8.597, 23.028], [5.099, 3.344, 23.321], [1.079, 3.1, 19.565], [7.417, 3.04, 21.178], [6.212, 1.594, 23.035], [5.382, 3.013, 17.715], [10.354, 6.846, 23.31], [3.373, 8.65, 20.768], [8.985, 6.849, 24.78], [6.542, 10.343, 24.846], [7.687, 8.597, 24.413], [8.938, 5.098, 22.827], [3.446, 8.998, 17.343], [1.288, 3.346, 24.848], [8.984, 10.348, 24.79], [3.684, 1.592, 22.841], [5.376, 1.443, 19.607], [8.864, 0.851, 17.0], [9.956, 7.003, 21.089], [7.69, 1.594, 24.418], [10.35, 10.348, 23.315], [3.732, 3.341, 24.797], [0.834, 10.16, 18.78], [8.924, 1.591, 20.688], [6.212, 5.097, 23.027], [6.543, 3.349, 24.843], [1.291, 6.843, 24.843], [2.155, 7.011, 20.938], [8.983, 3.347, 24.783], [0.62, 6.891, 19.486], [3.684, 5.092, 22.841], [6.236, 10.034, 19.307], [0.966, 1.597, 23.033], [6.544, 6.847, 24.841], [7.597, 10.495, 20.703], [7.026, 7.178, 17.452], [3.675, 7.23, 13.495], [0.265, 9.035, 14.423], [4.711, 0.24, 12.287], [3.124, 5.231, 15.412], [8.701, 0.437, 14.986], [7.541, 10.233, 17.848], [4.91, 0.079, 17.389], [4.103, 1.776, 17.451], [6.426, 3.205, 19.712], [5.831, 6.454, 14.902], [10.114, 4.37, 16.651], [2.419, 9.507, 13.094], [8.446, 7.788, 14.904], [3.812, 6.768, 15.295], [2.046, 8.321, 18.737], [4.12, 9.125, 13.079], [4.72, 9.307, 14.703], [7.974, 7.31, 12.374], [4.765, 6.88, 21.09], [2.373, 0.141, 17.516], [4.521, 7.178, 17.011], [7.39, 6.666, 15.809], [0.986, 3.58, 17.44], [7.78, 2.2, 18.929], [10.136, 5.84, 17.749], [9.065, 2.926, 16.801], [2.413, 3.191, 21.062]]}, "structure_after_r2SCAN": {"cell_angstrom": [10.5, 10.5, 30.0], "elements": "O O Si O Si O Si O O O O Si O Si O O Si O O O O O O Si O O O O Si O O O Si Si Si O O Si O O Si O Si O O Si Si O O Si O Si Si O Si Si O O O O O O O O O O O Si O O Si Si O O Hf Hf O O O Hf Hf O O O O Hf Hf O Hf O Hf Hf O O O O O O O Hf Hf O O O O O O O O O Hf Hf O O O Hf Hf O O Hf O Hf O O O O Hf O Hf Hf O Hf Hf O O O O O Hf O Hf O O O O O Sr O O O O O W W O W O O W O W O Sr O O O W O O O O O", "tags": "0000110011101101010100000011000010000101101100111010111101000110010010101112212211121221222121112122111121111221121212222122211122211222121212211111111111111111111111111111", "positions_angstrom": [[2.664, 7.051, 7.368], [5.564, 3.476, 7.84], [6.219, 0.589, 6.87], [2.446, 10.055, 8.78], [4.42, 3.928, 11.646], [8.036, 9.948, 10.16], [6.163, 3.412, 6.339], [1.375, 8.033, 5.335], [9.498, 0.271, 12.362], [6.734, 6.679, 10.01], [10.348, 7.682, 12.1], [8.824, 4.387, 7.157], [5.154, 5.389, 11.683], [5.706, 1.27, 12.077], [7.292, 1.156, 7.982], [0.956, 5.601, 10.682], [5.41, 6.345, 5.846], [4.087, 7.013, 9.76], [6.736, 7.254, 5.536], [0.186, 10.303, 9.989], [0.376, 8.959, 7.587], [8.032, 5.595, 7.837], [9.531, 3.603, 8.398], [0.558, 3.048, 8.42], [3.46, 4.846, 8.418], [6.916, 9.828, 6.135], [5.098, 2.726, 12.514], [6.077, 1.203, 10.471], [0.179, 8.973, 5.989], [4.008, 6.889, 5.152], [3.392, 2.081, 8.44], [5.607, 4.732, 5.522], [1.325, 4.112, 11.162], [7.649, 8.38, 6.327], [3.836, 6.4, 8.295], [9.908, 4.815, 6.017], [5.872, 1.86, 5.873], [9.369, 0.271, 10.744], [5.21, 6.528, 7.444], [1.23, 7.948, 9.807], [9.616, 4.03, 13.292], [7.77, 8.082, 7.938], [5.289, 6.761, 10.817], [9.269, 6.9, 9.858], [9.162, 8.438, 5.69], [3.307, 0.58, 7.817], [7.957, 6.806, 8.91], [8.651, 5.216, 12.936], [0.265, 3.609, 12.233], [0.934, 4.253, 5.911], [2.819, 4.064, 11.798], [4.21, 3.451, 8.703], [7.412, 0.915, 9.605], [7.024, 0.923, 12.925], [1.038, 9.324, 9.017], [8.534, 1.072, 13.473], [0.987, 2.714, 5.29], [4.733, 3.417, 10.178], [1.383, 4.032, 7.441], [1.86, 5.415, 5.278], [4.829, 0.07, 7.566], [1.208, 3.092, 9.887], [8.744, 1.7, 10.198], [2.594, 0.757, 6.362], [7.766, 3.491, 6.358], [0.05, 4.344, 14.67], [0.278, 0.039, 5.482], [2.464, 6.873, 5.748], [5.406, 8.057, 11.792], [0.528, 1.597, 7.671], [0.223, 7.041, 10.698], [1.073, 1.298, 6.141], [6.825, 4.344, 18.926], [10.366, 9.657, 16.661], [5.689, 6.081, 18.759], [2.528, 7.982, 24.048], [1.058, 7.985, 22.655], [3.674, 1.492, 15.516], [9.029, 7.993, 22.448], [2.53, 0.98, 24.048], [8.863, 8.106, 20.385], [10.197, 9.761, 20.757], [4.688, 8.012, 18.7], [1.383, 9.733, 24.469], [2.997, 1.625, 18.441], [2.529, 4.478, 24.046], [10.446, 2.731, 22.933], [10.333, 2.508, 20.68], [7.783, 4.484, 24.032], [3.827, 6.231, 24.418], [5.192, 6.232, 22.943], [3.765, 0.93, 20.383], [3.826, 9.731, 24.423], [1.518, 4.454, 19.262], [4.195, 4.805, 18.716], [10.379, 0.874, 18.605], [9.029, 0.982, 22.45], [8.871, 2.622, 13.589], [1.061, 4.481, 22.65], [5.19, 9.732, 22.945], [3.293, 4.584, 20.415], [2.382, 7.339, 15.488], [4.866, 9.588, 20.832], [7.108, 7.512, 19.581], [3.775, 7.986, 22.462], [8.227, 4.781, 15.747], [10.078, 8.017, 18.759], [5.002, 2.864, 20.631], [2.452, 9.878, 19.975], [6.304, 7.983, 22.649], [5.193, 2.731, 22.942], [1.171, 2.532, 19.188], [7.522, 2.46, 20.842], [6.307, 0.98, 22.656], [5.523, 2.427, 17.324], [10.448, 6.232, 22.931], [3.453, 8.04, 20.382], [9.08, 6.236, 24.401], [6.636, 9.73, 24.467], [7.782, 7.984, 24.034], [9.032, 4.484, 22.448], [3.543, 8.416, 16.952], [1.382, 2.732, 24.469], [9.078, 9.735, 24.411], [3.779, 0.979, 22.462], [5.484, 0.882, 19.262], [8.906, 0.446, 16.869], [10.044, 6.405, 20.744], [7.784, 0.981, 24.038], [10.444, 9.735, 22.935], [3.827, 2.728, 24.418], [0.906, 9.542, 18.406], [9.028, 0.981, 20.345], [6.307, 4.484, 22.648], [6.637, 2.736, 24.464], [1.385, 6.23, 24.464], [2.26, 6.405, 20.621], [9.077, 2.734, 24.404], [0.725, 6.31, 19.176], [3.778, 4.478, 22.462], [6.302, 9.413, 18.979], [1.06, 0.983, 22.653], [6.638, 6.234, 24.462], [7.692, 9.892, 20.349], [6.918, 6.778, 17.081], [3.636, 6.985, 13.192], [0.301, 8.723, 14.408], [4.679, 0.058, 12.422], [3.229, 4.636, 14.8], [8.749, 0.282, 14.84], [7.603, 9.694, 17.536], [4.986, -0.508, 17.147], [4.239, 1.205, 17.092], [6.524, 2.621, 19.394], [5.846, 6.116, 14.495], [10.111, 3.947, 16.412], [2.375, 9.271, 12.97], [8.422, 7.548, 14.728], [3.793, 6.23, 14.914], [2.138, 7.733, 18.42], [4.054, 8.89, 13.072], [4.483, 8.886, 14.783], [8.007, 7.338, 12.253], [4.859, 6.268, 20.716], [2.394, -0.52, 17.074], [4.464, 6.493, 16.63], [7.388, 6.294, 15.461], [1.018, 3.099, 17.076], [7.889, 1.606, 18.601], [10.12, 5.322, 17.596], [9.03, 2.549, 16.557], [2.511, 2.572, 20.672]]}, "run_times": ["melt and quench of 2 cells with the learned potential PET-MAD, 64 runs (172 atoms): 2,326 to 5,954 s each on 4 vCPUs (AMD EPYC, Intel Xeon).", "r²SCAN relaxation, 128 runs (172 atoms): 147 to 1,812 s each on 16 vCPUs (AMD EPYC, Intel Xeon).", "HSE06 single point, 4 runs (172 atoms): 486 to 867 s each on 16 vCPUs (AMD EPYC, Intel Xeon)."]}